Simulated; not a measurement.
{"formula": "ZrO2", "space_group": "Pca2_1", "property": "vacancy", "of": {"defect": "Zr vacancy", "charge": 0}, "method": {"name": "r²SCAN supercell, relaxed in a fixed cell", "program": "dft", "known_error": "In 25 pure metals the vacancy's energy was 0.3 eV from the measured one on average and up to 1.1 eV off, and five vacancies other than O's in compounds with a gap were 0.2 to 1.1 eV too low; no alloy or metallic compound was checked, and of magnetic compounds only two oxides, whose O vacancies were 0.3 and 0.9 eV too high."}, "notes": ["Those differ slightly, which adds to the error of any difference between the runs, and can by itself fail a check.", "It is in a supercell of 96 atoms that repeats every 10.6 Å.", "In the compound the chemical potential of Zr is at most its element's, and wherever it is lower, the vacancy costs less by as much.", "Only the neutral defect was calculated, though in a crystal with a gap a charged one may cost less.", "The remaining notes are on the crystal's structure and ground state.", "The gap in r²SCAN is typically 20 to 30% too narrow, by our tests."], "caution": "Some of these results are doubtful; see the notes after them.", "structure": {"cell": {"a": 5.287, "b": 5.073, "c": 5.098}, "sites": [["Zr", "4a", 0.0306, 0.2336, 0], ["O", "4a", 0.1342, 0.4323, 0.3582], ["O", "4a", 0.2294, 0.9637, 0.7512]], "relaxed_in": "r²SCAN", "starting_structure": "a calculated one from the Materials Project"}, "values": {"formation_energy_with_its_atom_put_in_its_element_eV": 15.65, "the_same_with_no_atom_moved_eV": 18.58, "element_as": "ω-Zr (space group P6/mmm, lower in r²SCAN than its usual form)", "change_of_net_moment_muB": 2.0}, "ground_state": {"method": "r²SCAN", "program": "dft", "energy_above_hull_meV_per_atom": 17, "magnetic_order": "none"}, "notes_on_the_results": {"notes": ["Relaxing moves the nearest atoms: 7 O by between 0.47 Å inwards and 0.64 Å outwards. That counts only the distance from the site, and the whole move is up to 1.09 Å. The distances that shorten by 0.4 Å or more, to under 3.6 Å, are 1 O–O from 2.73 to 1.33 Å, 1 O–Zr from 3.47 to 2.62 Å, 1 O–Zr from 3.73 to 2.96 Å, 1 O–Zr from 4.05 to 3.29 Å, 1 O–O from 2.83 to 2.24 Å, 1 O–O from 3.00 to 2.56 Å and 5 more, which may include new bonds.", "The crystal's gap in r²SCAN is 4.40 eV, and the vacancy leaves 2.0 empty states in it, about 1.2 eV above the valence band. Its filled levels lie up to about 0.1 eV above the valence band.", "Many real oxides, nitrides and halides trap a hole on one or two anions beside a cation's vacancy, and a functional without exact exchange tends to spread it. So such a vacancy's empty levels may lie much deeper in the gap, and nothing here shows that it is a shallow acceptor.", "A learned potential (PET-OMat) gave DFT its first guess. It also pushed the atoms around this vacancy to look for other minima, and the lowest that it reached in that way led DFT to the form that counts. Such a search can miss a still lower one. Six further starting structures for DFT had a new bond or two between the vacancy's anions. Those gave no clearly lower form. Also relaxed: the same site from a starting structure with bonded anions, 1.00 eV higher (its largest move is O's 1.61 Å and its shortest new contact is O–O at 1.41 Å); the same site from the undistorted crystal, 1.26 eV higher (its largest move is O's 0.73 Å and its shortest new contact is O–O at 1.50 Å); the same site from a starting structure with bonded anions, 1.42 eV higher (its largest move is O's 0.95 Å and its shortest new contact is O–O at 1.34 Å); the same site from a starting structure with bonded anions, 1.48 eV higher; the same site from a starting structure with bonded anions, 2.08 eV higher; the same site from a starting structure with bonded anions, 2.36 eV higher.", "The remaining notes are on the crystal's structure and ground state.", "The crystal lies 17 meV per atom above another structure of this formula, a measured one (COD 2300296) in space group P2_1/c."]}, "run_times": {"this_property": ["The learned potential PET-OMat, relaxations of a supercell with a vacancy (95 atoms, 1 defect position): 68 s on 16 vCPUs (Intel Xeon).", "r²SCAN relaxation in a fixed cell, 14 runs (9 k-points): from 63 s (96 atoms, 5 steps) to 5.6 min (95 atoms, spin-polarised, 13 steps) on 16 vCPUs (AMD EPYC), summing to 39 min.", "r²SCAN single point, 22 runs (95 atoms, spin-polarised): from 62 s (9 k-points) to 2.2 min (3×3×3 k-mesh) on 16 vCPUs, summing to 31 min.", "r²SCAN single point, 2 runs (12 atoms): 10 s (72 k-points) and 16 s (216 k-points) on 4 vCPUs (AMD EPYC).", "r²SCAN single point, 2 runs (95 atoms, 9 k-points, spin-polarised): 3.3 to 3.7 min each on 16 vCPUs (AMD EPYC).", "Together these used 21 vCPU-hours.", "Its runs, timed or not, include those on the perfect crystal, but not any shared ones behind its element's energy."]}}